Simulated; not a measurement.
{"formula": "RbNi2Se3", "space_group": "R-3m", "property": "relaxed structure and formation energy", "method": {"name": "r²SCAN", "program": "dft", "known_error": "On compounds other than oxides and halides in our tests, it missed measured formation enthalpies by 0.06 eV per atom and volumes by 1.6% on average. Its competing phases and elements may have used any of our builds. Put on one zero, their energies agreed within 0.13 meV per atom in nine of ten, but about one magnetic run in fifty ended in another state."}, "notes": ["A learned potential took the relaxation's first steps, and DFT finished it. No distortion of lower symmetry was looked for, except any that an order of spins or orbitals brings, so the crystal may be unstable against one.", "The hull is built from a list of measured and predicted phases of these elements, in the same method. Most of those were relaxed by a learned potential and then loosely by DFT, which in a few left the potential's cell as it was.", "In our tests the cohesive energies of 22 transition metals missed by 0.4 eV per atom on average, and a compound carries its elements' errors in proportion.", "A label such as Ni1 counts that element's sites, in the structure's order.", "The formation energy is relative to bcc Rb, ferromagnetic fcc Ni and trigonal Se.", "Our list of phases has no other structure of this formula, so none was compared."], "caution": "Some of these results are doubtful; see the notes after them.", "values": {"formation_energy_eV_per_atom": -0.648, "energy_above_hull_meV_per_atom": 2, "cohesive_energy_eV_per_atom": 3.59, "band_gap_eV": 0.54, "gap_is_direct": true, "least_direct_gap_eV": 0.54, "density_g_per_cm3": 5.03, "volume_Å3_per_atom": 24.17, "magnetic_order": "none", "dimensions_of_bonding": 3, "is_polar": false, "nearest_neighbours_Å": {"Ni–Se": 2.32, "Rb–Ni": 3.43}, "neighbours": {"Rb": "3 Ni at 3.43 Å, 9 Se (3 at 3.56 and 6 at 3.84 Å) and 3 Rb at 4.24 Å [3 more Se at 4.42 Å]", "Ni1": "6 Se at 2.39 Å [NiSe₆ octahedron, angles 83 to 97°]", "Ni2": "4 Se at 2.32 Å and 2 Rb at 3.43 Å [NiSe₄ square, angles 86 to 94°]", "Se": "3 Ni (2 at 2.32 and 1 at 2.39 Å) and 3 Rb (1 at 3.56 and 2 at 3.84 Å)"}, "shortest_distances_of_other_pairs_Å": {"Ni–Ni": 3.49}, "lowest_mixture_of_other_formulas": [{"formula": "Rb2Ni3Se4", "space_group": "Fddd", "share_of_atoms": 0.583, "formation_energy_eV_per_atom": -0.758, "structure_is_from": "the Materials Project"}, {"formula": "Ni3Se4", "space_group": "Fd-3m", "share_of_atoms": 0.324, "formation_energy_eV_per_atom": -0.368, "structure_is_from": "the Materials Project"}, {"formula": "Rb2Se3", "space_group": "Cmc2_1", "share_of_atoms": 0.093, "formation_energy_eV_per_atom": -0.96, "structure_is_from": "the Materials Project"}], "energy_above_that_mixture_meV_per_atom": 2}, "structure": {"cell": {"a": 6.986, "c": 20.588}, "sites": [["Rb", "6c", 0, 0, 0.1986], ["Ni", "3a", 0, 0, 0], ["Ni", "9e", 0.5, 0, 0], ["Se", "18h", 0.1619, 0.8381, 0.6088]], "relaxed_in": "r²SCAN", "before_relaxation": {"source": "a calculated one, made by putting other elements into a structure from the Materials Project or the Crystallography Open Database and relaxing it with the learned potential PET-OMat", "space_group": "R-3m", "cell": {"a": 7.053, "c": 20.771}, "sites": [["Rb", "6c", 0, 0, 0.1982], ["Ni", "3a", 0, 0, 0], ["Ni", "9e", 0.5, 0, 0], ["Se", "18h", 0.1618, 0.8382, 0.6095]]}}, "notes_on_the_results": {"notes": ["With a gap as narrow as this crystal's, r²SCAN can put the wrong valley lowest, as it does in Ge.", "Through its 6 Se, Ni1 shares edges with 6 Ni. Through its 4 Se, Ni2 shares edges with 2 Ni, and corners with 4 Ni (Ni–Se–Ni 98°). That count leaves out Rb.", "The relaxed crystal is itself among the listed phases, one built by analogy with a form of RbPt₂Se₃.", "No lower state came from starting with parallel spins.", "The band gap is direct, at the zone-boundary point k = (0, 0.5, 1). The valence bands are as high at a point near k = (0.17, 0.42, 1), to within 0.01 eV. Here k is in the reciprocal axes of the conventional cell.", "At its size, the gap in r²SCAN is typically 20 to 40% too narrow, by our tests, and can be under half the real one."]}, "run_times": {"relaxation_and_ground_state": ["r²SCAN single point, 5 runs (12 atoms): from 8 s (50 k-points, light settings) to 23 s (200 k-points) on 4 vCPUs (Intel Xeon), summing to 82 s.", "r²SCAN relaxation (12 atoms, 108 k-points, 4 steps): 8 s on 16 vCPUs (Intel Xeon).", "r²SCAN single point with band energies (12 atoms, 108 k-points, bands at 61 k-points): 11 s on 16 vCPUs (Intel Xeon).", "r²SCAN single point with band energies (12 atoms, 108 k-points, bands at 24 k-points): 36 s on 4 vCPUs (Intel Xeon).", "Together these used 13 vCPU-minutes."]}}